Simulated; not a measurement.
{"formula": "SrCd2Sb2", "space_group": "P-3m1", "property": "relaxed structure and ground state", "method": {"name": "PBEsol", "program": "dft", "in_general": "The crystal is relaxed with density functional theory in a plane-wave PAW code, using PBEsol, a GGA functional, with spin. DFT starts from a learned potential's guess (PET-MAD or PET-OMat) where that lies near the starting structure, and from the starting structure too where the guess goes far. A few collinear magnetic orders are tried wherever a moment survives, and the relaxation keeps the starting symmetry unless such an order lowers it. All this is at 0 K, for perfectly ordered crystals, without zero-point energy, spin–orbit coupling, a Hubbard U or long-range dispersion forces."}, "structure": {"cell": {"a": 4.701, "c": 7.734}, "sites": [["Sr", "1a", 0, 0, 0], ["Cd", "2d", "1/3", "2/3", 0.3684], ["Sb", "2d", "1/3", "2/3", 0.7507]], "relaxed_in": "PBEsol", "starting_structure": "a measured one from the Crystallography Open Database", "before_relaxation": {"space_group": "P-3m1", "cell": {"a": 4.709, "c": 7.822}, "sites": [["Sr", "1a", 0, 0, 0], ["Cd", "2d", "1/3", "2/3", 0.3692], ["Sb", "2d", "1/3", "2/3", 0.7492]]}}, "values": {"volume_Å3_per_atom": 29.61, "density_g_per_cm3": 6.24, "formation_energy_eV_per_atom": -0.508, "band_gap_eV": 0.0, "magnetic_order": "none"}, "measured": ["Measured at an unlisted temperature: a = 4.709 Å and c = 7.822 Å (Zeitschrift für Naturforschung B 33, 382, 1978; COD 7221362). The relaxed volume is 1.5% smaller. In the measured cell, the relaxed fractional coordinates put every atom within 0.02 Å of its measured place."], "notes_on_the_results": {"notes": ["Relaxed SrCd₂Sb₂: space group P-3m1, 5 atoms in the primitive cell, 29.61 Å³ per atom, 6.24 g/cm³", "Neighbours: Sr has 6 Sb at 3.33 Å and 6 Cd at 3.94 Å. Cd has 4 Sb (3 at 2.87 and 1 at 2.96 Å), 3 Cd at 3.39 Å and 3 Sr at 3.94 Å. Sb has 4 Cd (3 at 2.87 and 1 at 2.96 Å) and 3 Sr at 3.33 Å.", "Formation energy: −0.508 eV per atom, from fcc Sr (space group Fm-3m), hcp Cd (space group P6_3/mmc) and rhombohedral Sb (space group R-3m).", "Magnetism: no moments. No lower state came from starting with parallel spins.", "Band gap (PBEsol): none, or under 0.05 eV, as the valence and conduction bands touch or nearly do. The density of states at the Fermi level, averaged over about 0.1 eV, is under 0.02 per eV per atom."]}, "run_times": {"this_calculation": ["PBEsol single point, 5 runs (5 atoms): from 7 s (75 k-points, spin-polarised) to 13 s (756 k-points) on 4 vCPUs (Intel Xeon), summing to 47 s.", "PBEsol relaxation (5 atoms, 288 k-points, 5 steps): 15 s on 4 vCPUs (Intel Xeon).", "PBEsol single point with band energies, 2 runs (5 atoms, 375 k-points): 8 s (bands at 13 k-points) and 22 s (bands at 190 k-points) on 4 vCPUs (Intel Xeon).", "PBEsol single point with band energies (5 atoms, 375 k-points, bands at 629 k-points): 9 s on 16 vCPUs (AMD EPYC).", "Together these used 8.5 vCPU-minutes."]}}